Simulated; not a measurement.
{"formula": "Ca3Pd5Al2", "space_group": "P4/mbm", "property": "orbital make-up of the electronic states", "method": {"name": "r²SCAN, with Löwdin's projections of the states", "program": "our DFT code", "known_error": "In our tests on 61 crystals, our DFT code and VASP agreed within 0.05 eV on a centre and 1 point on a share nine times in ten, but another choice of orbitals often changes a share by 10 to 60% of itself, and typically moves a centre by 0.1 eV, or by 0.3 for an early metal's d and 0.7 for a metal's p."}, "notes": ["Our DFT code projects the states on free atoms' orbitals, made orthogonal by Löwdin's method, and our own script averages over energy, so counts and shares are approximate.", "A shell's centre is the mean energy of the middle 80% of its filled states, over all its element's atoms, and its marks are the means around their 10% and 90% points. Its count includes its share of the bonds, so a formally empty shell has one too.", "Energies are from the Fermi level, and states are counted down to −12 eV, or −17 for Al 3p. A shell may have gaps between its marks, so its centre is a mean and needn't be a level. Weight in a distant band can pull a mark far out, and the centre too.", "Densities of states are of both spins, and are converged to about 5%, except beside narrow peaks and in dips. Those at the Fermi level are averaged over about 0.1 eV, so beside a steep edge they take in its tail.", "The rest of the states lies in shells that aren't named, such as most elements' outer s, or in no orbital, as between the atoms. Most metals' empty p shells aren't projected on, so their neighbours' counts and shares take in part of that weight.", "The empty d shell of Ca is projected on for the shares, and not for the counts.", "The d shell of Ca is wide enough to take in part of the neighbours' states, so its weight at the Fermi level can be too high."], "structure": {"cell": {"a": 10.395, "c": 3.594}, "sites": [["Ca", "2a", 0, 0, 0], ["Ca", "4g", 0.1765, 0.6765, 0], ["Pd", "2c", 0, 0.5, 0.5], ["Pd", "8j", 0.0693, 0.2231, 0.5], ["Al", "4g", 0.3801, 0.8801, 0]], "relaxed_in": "r²SCAN", "starting_structure": "a calculated one from the Alexandria database"}, "values": {"filled_shells": {"Pd 4d": {"electrons_per_atom": 9.5, "centre_eV": -3.25, "lower_mark_eV": -4.6, "upper_mark_eV": -2.2}, "Al 3p": {"electrons_per_atom": 2.3, "centre_eV": -3.23, "lower_mark_eV": -5.4, "upper_mark_eV": -0.4}}, "states_at_the_fermi_level_per_eV_per_atom": 0.48, "mean_states_per_eV_per_atom_in_ranges_from_the_fermi_level": {"−1.5 to 0 eV": 0.35, "−0.3 to 0 eV": 0.4, "0 to 0.3 eV": 0.43, "0 to 1.5 eV": 0.46}, "shares_at_the_fermi_level_percent": {"Al 3p": 25, "Pd 4d": 24, "Ca 3d": 21, "the rest": 30}, "states_at_the_fermi_level_per_eV_per_atom_of_its_element": {"Ca 3d": 0.33, "Pd 4d": 0.23, "Al 3p": 0.61}}, "ground_state": {"method": "r²SCAN", "program": "our DFT code", "energy_above_hull_meV_per_atom": 91, "magnetic_order": "none"}, "notes_on_the_results": {"notes": ["Within 1.5 eV of the Fermi level the density of states, per eV and atom and averaged over about 0.1 eV, is highest (0.57) at +0.55 eV. Within 1.5 eV of the Fermi level it is lowest (0.26) at −1.00 eV."]}, "run_times": {"this_property": ["Our DFT code, r²SCAN single point with density of states, 2 runs (20 atoms, 160 k-points, 882-point k-mesh for the density of states): 89 s to 1.7 min each on 16 vCPUs (Intel Xeon).", "Of these, the runs added for the analysis of the shells (methods run: r²SCAN) used 27 vCPU-minutes.", "Of these, the runs added for the analysis of the Fermi level (methods run: r²SCAN) used 24 vCPU-minutes.", "A calculation may also rest on runs that weren't added for it."]}}